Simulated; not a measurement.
{"formula": "KCdSb", "space_group": "Pnma", "property": "electric field gradients and quadrupole couplings", "method": {"name": "r²SCAN+rVV10", "program": "dft", "known_error": "In our tests on 74 crystals, 83 quadrupole couplings of various elements lay typically 10% from the measured ones, and within 25% four times in five, though small ones can be far off."}, "notes": ["The gradients are for atoms at rest. Vzz is the tensor's principal value of largest size. A coupling is the size of eQVzz/h, for the isotope's tabulated quadrupole moment Q (Stone, IAEA, INDC(NDS)-0833, 2021).", "Spin–orbit coupling is left out, which can move the gradients at and beside Sb. In our tests it moved some heavy elements' by next to nothing, and Bi's in Bi₂Se₃ by over half.", "The remaining notes are on the crystal's structure and ground state.", "With spin–orbit coupling a gap in r²SCAN+rVV10 is usually too narrow, so it needn't be nearer the real one than the gap without."], "caution": "The crystal's structure or ground state is in some doubt; see the notes after the results.", "structure": {"cell": {"a": 8.534, "b": 4.982, "c": 8.384}, "sites": [["K", "4c", -0.0016, 0.25, 0.1796], ["Cd", "4c", 0.1574, 0.25, 0.5834], ["Sb", "4c", 0.3065, 0.25, 0.8989]], "relaxed_in": "r²SCAN+rVV10", "starting_structure": "a calculated one from the Alexandria database"}, "values": {"sites": {"K": {"Vzz_1e21_V_per_m2": 0.98, "asymmetry": 0.37, "isotope": "39K", "quadrupole_coupling_size_MHz": 1.43, "highest_NQR_line_MHz": 0.732}, "Cd": {"Vzz_1e21_V_per_m2": 1.69, "asymmetry": 0.64}, "Sb": {"Vzz_1e21_V_per_m2": -10.5, "asymmetry": 0.36, "Vzz_axis": "at 88° to its shortest bond (to Cd)", "isotope": "121Sb", "quadrupole_coupling_size_MHz": 138, "highest_NQR_line_MHz": 40.3}}}, "ground_state": {"method": "r²SCAN+rVV10", "program": "dft", "energy_above_hull_meV_per_atom": 0, "magnetic_order": "none"}, "notes_on_the_results": {"notes": ["By Löwdin's projections, Sb's p orbital along the axis of Vzz holds 1.60 electrons, and the two across it 1.52 each on average. These counts move charge from anions to cations, so they compare only between sites with like neighbours, and to about 0.03 electron. In our tests an imbalance of under 0.2 electron followed the gradient poorly.", "The remaining notes are on the crystal's structure and ground state.", "In r²SCAN+rVV10, a gap as narrow as this crystal's is often half the real one, or less."]}, "run_times": {"this_property": ["r²SCAN+rVV10 single point with electric field gradients (12 atoms, 128 k-points): 73 s on 4 vCPUs (Intel Xeon).", "r²SCAN+rVV10 single point (12 atoms, 128 k-points): 55 s on 4 vCPUs (Intel Xeon).", "Together these used 8.5 vCPU-minutes."]}}